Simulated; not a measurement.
{"formula": "GdGa6", "space_group": "P4/nbm", "property": "magnetic ground state among collinear orders", "method": {"name": "r²SCAN", "program": "dft", "known_error": "On compounds whose moments are Gd's in our tests, it told rightly whether a magnet has a net moment or is an antiferromagnet in 74 of 88, and gave a net moment to 14 of the 68 antiferromagnets. Its competing phases and elements may have used one too. Put on one zero, their energies agreed within 0.13 meV per atom in nine of ten, but about one magnetic run in fifty ended in another state."}, "notes": ["The moments are spins alone, and a site's is that within a sphere whose radius is about 0.4 of its atom's shortest bond.", "r²SCAN can choose the wrong magnetic order in a metal."], "caution": "Some of these results are doubtful; see the notes after them.", "values": {"magnetic_order": "antiferromagnetic", "kind_of_order_is_decided_in_this_method": true, "net_moment_μB_per_formula_unit": 0.0, "site_moments_μB": {"Gd": [7.12, -7.12]}, "list_of_orders": [{"order": "spins opposed in half of the Gd–Gd pairs at 4.21 Å, half at 5.95 Å and all at 7.54 Å", "energy_meV_per_magnetic_atom": -10.1}, {"order": "the ground state's order (spins opposed in all of the Gd–Gd pairs at 4.21 Å, none at 5.95 Å and none at 7.54 Å)", "energy_meV_per_magnetic_atom": -8.8}, {"order": "spins opposed in all of the Gd–Gd pairs at 4.21 Å, none at 5.95 Å and all at 7.54 Å", "energy_meV_per_magnetic_atom": -8.6}, {"order": "spins opposed in none of the Gd–Gd pairs at 4.21 Å, none at 5.95 Å and all at 7.54 Å", "energy_meV_per_magnetic_atom": -8.4}, {"order": "parallel spins", "energy_meV_per_magnetic_atom": 0}]}, "structure": {"origin_choice": 2, "cell": {"a": 5.948, "c": 7.541}, "sites": [["Gd", "2c", 0.75, 0.25, 0], ["Ga", "4g", 0.25, 0.25, 0.1612], ["Ga", "8m", 0.0591, 0.9409, 0.3488]], "relaxed_in": "r²SCAN", "starting_structure": "a calculated one from the Materials Project"}, "ground_state": {"method": "r²SCAN", "program": "dft", "energy_above_hull_meV_per_atom": 0}, "notes_on_the_results": {"notes": ["By their coarse meshes of k-points, the list's energies can be several meV off.", "Spins are opposed in all of the Gd–Gd pairs at 4.21 Å and in none at 5.95 Å. The spins form alternating (100) layers, 3.0 Å apart.", "This is the lowest state found from eight collinear starts. The list's distances and energies, per Gd, are from rougher runs with fewer k-points, on the structure relaxed from parallel spins. With the full k-points, and relaxed only where that promised a gain, this state lies 9.9 meV per Gd below parallel spins. Relaxing this order promised next to no gain, so its structure is the one to which the parallel start relaxed. The order that is lowest in the list ends 0.4 meV per Gd above this one. The list leaves out further states, from −5.2 up."]}}